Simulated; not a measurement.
{"formula": "Pb2ZrTiO6", "space_group": "R3m", "property": "point defect", "of": {"defect": "Ta on Pb's site", "site": ["Pb", "3a", 0, 0, 0]}, "method": {"name": "DD-RSH-CAM supercell at one k-point, with the atoms relaxed from where r²SCAN left them after a search in PBEsol, and corrected for its size, with r²SCAN's changes of energy in a larger supercell of 130 atoms", "program": "VASP 6.6.1, with our DFT code for the band gap and the permittivities, and pydefect 0.10.1 for the correction", "known_error": "Only four levels of V to Ni in semiconductors were checked, which were 0.5 eV from measured ones on average and up to 1.2; those tests had no larger supercell, no relaxation in the hybrid and no 4d or 5d guest. This method failed a later check on impurities of many sorts, though it would have passed without the cases in Ge. It missed 6 of 24 measured levels, and we allowed at most a fifth. With each missed one put at a band edge, it was off by 19% of the gap on average, and a guess of mid-gap by 28%. That leaves out 82 more, which it hadn't settled or hadn't been run for. Of the 17 in hosts other than Ge it missed 3, and was off by 14%, against that guess's 25%."}, "notes": ["Where Ta has a partly filled d or f shell, its levels are less sure, since its starting structures and spins come from semilocal functionals, and a hybrid too can misplace such a shell.", "Each charge's spin was chosen at a k-point that splits degenerate levels, and in PBEsol unless another came close there, so a higher one may be the true one. Only the nearest neighbours are listed, so longer bonds may be left out. An element's sites are numbered in the order in which the structure lists them.", "Spin–orbit coupling is left out, though it is strong in the 5d shell of Ta, so any level or spin that involves that shell is less sure.", "The remaining notes are on the crystal's structure and ground state.", "In a wide-gap oxide of Ti, V, Nb, Ta, Mo or W, the gap in r²SCAN is typically 0 to 15% below the measured edge of absorption, by our tests."], "caution": "Some of these results are doubtful; see the notes after them.", "structure": {"cell": {"a": 5.735, "c": 14.245}, "sites": [["Pb", "3a", 0, 0, 0], ["Pb", "3a", 0, 0, 0.4975], ["Zr", "3a", 0, 0, 0.7296], ["Ti", "3a", 0, 0, 0.2297], ["O", "9b", 0.1667, 0.8333, 0.2936], ["O", "9b", 0.1768, 0.8232, 0.7987]], "relaxed_in": "r²SCAN", "starting_structure": "a calculated one from the Materials Project"}, "values": {"host_band_gap_eV": 4.36, "stable_charges": [3, 2, 1, 0], "further_charges_may_be_stable": true, "transition_levels": [{"charges": "+3/+2", "above_valence_band_eV": 2.82, "below_conduction_band_eV": 1.54}, {"charges": "+2/+1", "above_valence_band_eV": 4.01, "below_conduction_band_eV": 0.34}, {"charges": "+1/0", "above_valence_band_eV": null, "below_conduction_band_eV": null}], "capture_of_a_carrier": {"charge_before": 2, "captures": "hole", "zero_phonon_line_eV": 2.82, "relaxation_energy_eV": 1.23, "mean_phonon_energy_meV": 71, "huang_rhys_factor": null, "classical_barrier_to_nonradiative_capture_eV": 0.51, "emission_peak_if_radiative_eV": 1.59, "emission_width_at_300_K_eV": 0.74}}, "ground_state": {"method": "r²SCAN", "program": "our DFT code", "energy_above_hull_meV_per_atom": 31, "magnetic_order": "none"}, "notes_on_the_results": {"notes": ["Charges from +3 to +1 were calculated, in a supercell of 60 atoms whose images lie 10.0 Å apart. There, at one mean-value k-point, away from Γ, VASP relaxed 24 defect structures with PBEsol, and then, with r²SCAN, the best at each charge that the defect held. A relaxation stops, often at its first step in the second functional, once it is predicted to gain under 4 meV more in the first or 8 meV in the second, and that gain is counted. One that runs out of steps may have up to 50 meV left. The size correction (after Kumagai and Oba) uses a static permittivity of 30 to 171 by axis. Each of two sites of Pb had its own search through the charges. The numbers here are for the site Pb1, on which the defect costs least in PBEsol at a charge of +3.", "VASP then relaxed the perfect cell and four of the defect's structures in DD-RSH-CAM, on the same lattice. The perfect cell's atoms moved by up to 0.05 Å, which gained 0.11 eV, and the defect's structures were given the same moves beforehand. The valence-band top is the perfect cell's highest level, moved by r²SCAN's step from its k-point to the true top. The gap of 4.36 eV is DD-RSH-CAM's by our DFT code on r²SCAN's structure, less the 0.01 eV by which relaxing narrowed it at the cell's k-point. These values leave out spin–orbit coupling, which narrows the ground state's gap by 0.04 eV. DD-RSH-CAM's share of exact exchange falls from 100% at short range to 16% at long range, which is the inverse of the crystal's electronic permittivity, and is half way between at 0.3 Å. Where a band edge is made of d levels whose shell isn't full, DD-RSH-CAM's gap can be far too wide: by 1 to 3 eV in the monoxides from MnO to NiO (Liu et al., 2020, J. Phys.: Condens. Matter 32, 015502). In our tests it is 0.7 eV too wide in TiO₂, whose shell is empty, and in LiCoO₂, whose cobalt has no moment, it is 6.5 eV where HSE06 gives 4.2.", "With r²SCAN, VASP also relaxed the states that are stable or nearly so in a larger supercell, of 130 atoms whose images lie 12.8 Å apart, and corrected them likewise. That changed their energies by −0.05 eV at +3, −0.04 eV at +2 and +0.26 eV at +1. DD-RSH-CAM wasn't run in that cell, and its energies at those charges are given the same changes. A still larger cell might move a level by up to as much again, either way.", "As the Fermi level rises through the gap, the defect's charge goes from +3 to +2, then +1, then 0. (+3/+2) lies 2.82 eV above the valence-band top and 1.54 eV below the conduction-band bottom. (+2/+1) lies 4.01 eV above the valence-band top and 0.34 eV below the conduction-band bottom. (+1/0) isn't settled: at a charge of 0, its electron might trap itself in so polar a crystal, and no distortion that would trap it was calculated. It isn't known whether the defect can turn negative.", "Counting from the valence-band top, the study from r²SCAN's energies, in HSE06's gap of 3.9 eV, has (+3/+2) at 3.18 eV; (+2/+1) at 3.30 eV; (+1/0) not settled. That puts (+3/+2) 0.70 eV and (+2/+1) 0.58 eV below HSE06's conduction-band bottom. That study's energy at a charge of +2 isn't plain r²SCAN's, whose self-interaction tends to spread a carrier. The trapped electron's energy is taken from its orbital, as calculated in the same structure without that carrier.", "At a charge of +3, it has 6 O at 1.88 to 2.16 Å, where Pb had 3 O at 2.39 Å, and lies 0.7 Å off the site, and 3 O atoms have moved 0.7 to 0.9 Å towards the defect's site. At a charge of +2, with one unpaired electron and 97% of the atoms' spin on one Ti, it has 6 O at 1.85 to 2.14 Å, where Pb had 3 O at 2.39 Å, and lies 0.8 Å off the site, and 3 O atoms have moved 0.8 to 0.9 Å towards the defect's site. At a charge of +1, it has 4 O at 1.93 to 1.96 Å, where Pb had 3 O at 2.39 Å (of which 3 O are now 3.43 to 4.02 Å away), and lies 1.7 Å off the site.", "The defect's own relaxation in DD-RSH-CAM gained 0.17 eV at +3, 0.28 eV at +2 and 0.18 eV at +1. With self-interaction taken out, the study in r²SCAN traps an electron 0.70 eV from the conduction-band bottom, at a charge of +2. Methods can differ by half an eV or more on such a carrier, even on one structure.", "At a charge of +2 the defect can capture a hole from the valence-band top, which frees 2.82 eV. The atoms then move, by 16.5 amu^½ Å in mass-weighted distance, and give 1.23 eV to phonons, so the emission peaks at 1.59 eV. Of that relaxation, 0.35 eV is the correction for the cell's size, mostly for the ions' polarisation beyond it. The motion and its forces are only those within the cell. By the forces that set off that motion, the phonons' mean energy is 71 meV, and so the Huang–Rhys factor is 17. That makes the band 0.70 eV wide at half its height in the cold, and 0.74 eV at 300 K. The two states' parabolas cross 0.51 eV up, which is the classical barrier to capture without light. Any error in DD-RSH-CAM's gap passes into these energies. Stiff modes rule the phonons' mean energy, and far softer ones the atoms' motion, so that Huang–Rhys factor can't be trusted. This isn't the light of a transition within Ta's own d or f shells, which wasn't calculated. This hybrid's light wasn't checked against measurement.", "The levels on the other site are only for information, and are from r²SCAN's energies in the first supercell, counted from HSE06's valence-band top. On Pb2 it costs 0.09 eV more in mid-gap, and has (+3/+2) at 2.99 eV; (+2/+1) at 3.15 eV; (+1/0) not settled. So a lower state on another site may have been missed.", "The functionals r²SCAN, HSE06 and DD-RSH-CAM agree that this defect can turn positive (a donor level), and that it is stable at a charge of +3, +2, +1 and 0. A level counts here however deep it is, and needn't dope the crystal. Further charges may be stable in each. Of the levels that can be compared, (+3/+2) differs most: r²SCAN, HSE06 and DD-RSH-CAM put it 82%, 76% and 65% of the way up their gaps, and differ by 17% of the gap. Levels that aren't settled in r²SCAN, HSE06 or DD-RSH-CAM are left out of this comparison, and the functionals may differ more on those. These results aren't independent: each hybrid starts from r²SCAN's structures and spins and tries no other charge, and r²SCAN takes HSE06's band edges.", "The remaining notes are on the crystal's structure and ground state.", "Another structure of this formula, one from the Materials Project in space group P4mm, lies 10 meV per atom below the crystal."]}, "run_times": {"this_property": ["Our DFT code, r²SCAN DFPT permittivity and Born charges with their ground state (10 atoms, 4×4×4 k-mesh, further k-points of its own for the field's response): 16 s on 4 vCPUs (AMD EPYC).", "Our DFT code, RPA@r²SCAN dielectric matrix at one q-point with its ground state (10 atoms, 4 k-points, 1,214 empty bands, 150 eV screening cutoff): 10 s on 16 vCPUs (AMD EPYC).", "Our DFT code, DD-RSH-CAM single point (10 atoms, 50 k-points): 21 s on 16 vCPUs (AMD EPYC).", "Our DFT code, DD-RSH-CAM's screened stand-in single point with band energies (10 atoms, 50 k-points, bands at 3 k-points): 44 s on 16 vCPUs (AMD EPYC).", "Our DFT code, r²SCAN single point (10 atoms, 4×4×4 k-mesh): 6 s on 4 vCPUs (AMD EPYC).", "Our DFT code, HSE06 single point with band energies (10 atoms, 50 k-points, bands at 3 k-points): 34 s on 16 vCPUs (AMD EPYC).", "Our DFT code, r²SCAN single point with band energies (10 atoms, 5×5×5 k-mesh, bands at 4 k-points): 7 s on 4 vCPUs (AMD EPYC).", "Our DFT code, r²SCAN DFPT Γ-point phonons, permittivity and Born charges with their ground state (10 atoms, 4×4×4 k-mesh, further k-points of its own for the field's response): 17 s on 16 vCPUs (AMD EPYC).", "Our DFT code, r²SCAN DFPT Γ-point phonons with their ground state (10 atoms, 320 k-points): 36 s on 16 vCPUs (AMD EPYC).", "pydefect, finite-size charge corrections, 62 runs: 2 to 9 s each on 4 vCPUs, summing to 4.0 min.", "Its runs, timed or not, include those on the perfect crystal, and the semilocal search for the defect's structures."]}}